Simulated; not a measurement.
{"formula": "Sr2Ag5Zn5", "space_group": "Pmmm", "property": "relaxed structure and formation energy", "method": {"name": "r²SCAN", "program": "dft", "known_error": "On alloys and other crystals with few anions or none in our tests, it missed measured formation enthalpies by 0.05 eV per atom and volumes by 1.5% on average. Its competing phases and elements may have used any of our builds. Put on one zero, their energies agreed within 0.13 meV per atom in nine of ten, but about one magnetic run in fifty ended in another state."}, "notes": ["A learned potential took the relaxation's first steps, and DFT finished it. No distortion of lower symmetry was looked for, except any that an order of spins or orbitals brings, so the crystal may be unstable against one.", "The hull is built from a list of measured and predicted phases of these elements, in the same method. Most of those were relaxed by a learned potential and then loosely by DFT, which in a few left the potential's cell as it was.", "In our tests the cohesive energies of 22 transition metals missed by 0.4 eV per atom on average, and a compound carries its elements' errors in proportion.", "The states at the Fermi level are averaged over about 0.1 eV.", "A label such as Sr1 counts that element's sites, in the structure's order.", "The formation energy is relative to fcc Sr (ferromagnetic in r²SCAN, unlike the real metal; the moments lower that metal by about 8 meV per Sr atom), fcc Ag and hcp Zn.", "Our list of phases has no other structure of this formula, so none was compared."], "values": {"formation_energy_eV_per_atom": -0.213, "energy_above_hull_meV_per_atom": 17, "cohesive_energy_eV_per_atom": 2.32, "band_gap_eV": 0.0, "states_at_fermi_level_per_eV_per_atom": 0.39, "unenhanced_sommerfeld_coefficient_mJ_per_K2_per_mol_of_atoms": 0.91, "density_g_per_cm3": 7.24, "volume_Å3_per_atom": 19.9, "magnetic_order": "none", "dimensions_of_bonding": 3, "is_polar": false, "nearest_neighbours_Å": {"Ag–Zn": 2.72, "Zn–Zn": 2.73, "Sr–Ag": 3.13}, "neighbours": {"Sr1": "6 Ag (2 at 3.13 and 4 at 3.18 Å) and 12 Zn (4 at 3.53 and 8 at 3.56 Å)", "Sr2": "10 Ag (6 at 3.24 and 4 at 3.53 Å) and 8 Zn at 3.61 Å", "Ag1": "4 Zn at 2.83 Å, 4 Ag at 2.85 Å and 4 Sr at 3.53 Å [distorted icosahedron]", "Ag2": "4 Zn at 2.72 Å, 4 Ag (2 at 2.85 and 2 at 3.10 Å) and 3 Sr (1 at 3.13 and 2 at 3.24 Å)", "Ag3": "6 Zn (4 at 2.73 and 2 at 2.78 Å), 3 Ag (2 at 3.10 and 1 at 3.29 Å) and 3 Sr (2 at 3.18 and 1 at 3.24 Å)", "Zn1": "4 Zn at 2.76 Å, 4 Ag at 2.78 Å and 4 Sr at 3.53 Å [icosahedron]", "Zn2": "5 Ag (2 at 2.72, 2 at 2.73 and 1 at 2.83 Å), 3 Zn (2 at 2.73 and 1 at 2.76 Å) and 4 Sr (2 at 3.56 and 2 at 3.61 Å) [icosahedron]"}, "lowest_mixture_of_other_formulas": [{"formula": "Sr2Ag6Zn3", "space_group": "R-3c", "share_of_atoms": 0.662, "formation_energy_eV_per_atom": -0.226, "structure_is_by_analogy": true}, {"formula": "Sr4Zn51", "space_group": "R-3", "share_of_atoms": 0.255, "formation_energy_eV_per_atom": -0.219, "structure_is_from": "the Materials Project"}, {"formula": "SrAg2", "space_group": "Imma", "share_of_atoms": 0.083, "formation_energy_eV_per_atom": -0.287, "structure_is_from": "the Materials Project"}], "energy_above_that_mixture_meV_per_atom": 17}, "structure": {"cell": {"a": 4.479, "b": 5.455, "c": 9.772}, "sites": [["Sr", "1a", 0, 0, 0], ["Sr", "1g", 0, 0.5, 0.5], ["Ag", "1d", 0.5, 0, 0.5], ["Ag", "2q", 0, 0, 0.3201], ["Ag", "2r", 0, 0.5, 0.1683], ["Zn", "1f", 0.5, 0.5, 0], ["Zn", "4v", 0.5, 0.2501, 0.2461]], "relaxed_in": "r²SCAN", "before_relaxation": {"source": "a calculated one from the Alexandria database", "space_group": "Pmmm", "cell": {"a": 4.502, "b": 5.522, "c": 9.991}, "sites": [["Sr", "1a", 0, 0, 0], ["Sr", "1g", 0, 0.5, 0.5], ["Ag", "1d", 0.5, 0, 0.5], ["Ag", "2q", 0, 0, 0.3195], ["Ag", "2r", 0, 0.5, 0.1687], ["Zn", "1f", 0.5, 0.5, 0], ["Zn", "4v", 0.5, 0.2499, 0.248]]}}, "notes_on_the_results": {"notes": ["The relaxed crystal is itself among the listed phases, one from Alexandria.", "No lower state came from starting with parallel or opposed spins."]}, "run_times": {"relaxation_and_ground_state": ["The learned potential PET-MAD, first guess at the structure, which DFT may not use (12 atoms): 12 s on 4 vCPUs (AMD EPYC).", "r²SCAN single point, 9 runs (12 atoms): from 16 s (144 k-points, light settings) to 41 s (144 k-points, spin-polarised, light settings) on 4 vCPUs (AMD EPYC), summing to 4.0 min.", "r²SCAN single point, 4 runs: from 12 s (12 atoms, 378 k-points) to 21 s (24 atoms, 64 k-points, spin-polarised, light settings) on 16 vCPUs (AMD EPYC), summing to 74 s.", "r²SCAN relaxation, 2 runs (12 atoms, 4 steps): 11 s (168 k-points) and 20 s (378 k-points) on 16 vCPUs (AMD EPYC).", "r²SCAN single point with band energies (12 atoms, 180 k-points, bands at 192 k-points): 15 s on 16 vCPUs (AMD EPYC).", "Together these used 49 vCPU-minutes."]}}